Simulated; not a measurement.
{"formula": "BaRu2As2", "space_group": "I4/mmm", "property": "dilute substitutional solute", "of": {"solute": "Cu"}, "method": {"name": "r²SCAN supercell, relaxed in a fixed cell and corrected for its strain", "program": "dft", "known_error": "In pure non-magnetic metals, plain r²SCAN missed 22 measured heats of solution by 0.13 eV on average and up to 0.5, 32 changes of volume by 0.6 Å³ and up to 3.8, with transition metals' the worst, and 18 bindings with a vacancy by 0.07 eV and up to 0.2, and all three heats at saturation were 0.3 to 0.7 eV too high; no compound was checked."}, "notes": ["One atom of Cu took the place of one of Ru or Ba or As in a supercell of 50 atoms that repeats every 9.3 Å, and the atoms were relaxed in the fixed cell. Each of three unlike sites was calculated."], "caution": "Some of these results are doubtful; see the notes after them.", "values": {"replaces": "Ru", "heat_of_solution_from_its_element_eV": 0.38, "chemical_potential_of_the_replaced_atom_for_that_heat_from_its_element_eV": -0.48, "heat_of_solution_at_saturation_eV": 0.41, "change_of_volume_Å3_per_solute_atom": -2.8}, "structure": {"cell": {"a": 4.163, "c": 12.396}, "sites": [["Ba", "2a", 0, 0, 0], ["Ru", "4d", 0, 0.5, 0.25], ["As", "4e", 0, 0, 0.349]], "relaxed_in": "r²SCAN", "starting_structure": "a calculated one from the Materials Project"}, "ground_state": {"method": "r²SCAN", "program": "dft", "energy_above_hull_meV_per_atom": 0, "magnetic_order": "none"}, "notes_on_the_results": {"notes": ["Its heat of solution on Ru is 0.38 eV, counted from fcc Cu (space group Fm-3m). That is for the growth of the host that favours the solute most, with a chemical potential, counted from the element at 0 K, of −0.48 eV for Ru, in equilibrium with solid RuAs₂ from the Materials Project and solid Ba₃As₄ (structure by analogy). The heat would be 1.26 eV on Ba and 2.38 eV on As, in the growth that favours each. So those differences needn't be site preferences. The Cu prefers the site of Ru to that of Ba by 1.36 eV where the host is grown poorest in Ru, the site of Ru to that of Ba by 0.40 eV where it is poorest in Ba, and the site of Ru to that of As by 1.51 eV where it is poorest in As. At saturation the heat on Ru is 0.41 eV, with chemical potentials, counted from the elements at 0 K, of 0.00 eV for Cu and −0.45 eV for Ru, in equilibrium with elemental Cu, solid RuAs₂ from the Materials Project and solid BaCuAs from the Materials Project. The higher the heat at saturation, the less dissolves.", "With the Cu on Ru, relaxing moves the nearest atoms: 4 As by 0.06 Å outwards on average. The Cu stays on the site, and as nearest neighbours has 4 As at 2.47 Å and 4 Ru at 2.89 Å. By the cell's stress and the host's bulk modulus, each atom of Cu would shrink the crystal by 2.8 Å³, or 13% of a mean atom's volume. The Cu has next to no moment.", "On Ba the Cu would change the volume by −3.2 Å³, ends 1.56 Å off the site, and has 4 Ru at 2.61 Å and 5 As at 2.83 to 2.99 Å. On As it would change the volume by −0.1 Å³, and has 4 Ru at 2.47 Å.", "No site between the atoms was calculated. Each cell was relaxed again after the Cu had been pushed 0.3 Å off its place, so that no symmetry could hold it. That lowered the cell's energy by 1.48 eV for the lone Cu on Ba, and the results above are for that form. A lower form may still have been missed. Zero-point motion and the entropy of vibrations are left out."]}, "run_times": {"this_property": ["Choice of a supercell: 4 s on 16 vCPUs (AMD EPYC).", "r²SCAN single point, 11 runs: from 41 s (5 atoms, 1,750 k-points) to 5.7 min (50 atoms, 175 k-points) on 16 vCPUs (AMD EPYC), summing to 28 min.", "r²SCAN relaxation in a fixed cell, 10 runs (50 atoms, 18 k-points): from 38 s (4 steps) to 2.0 min (11 steps) on 16 vCPUs (AMD EPYC), summing to 12 min.", "Together these used 11 vCPU-hours.", "Its runs, timed or not, include those on the perfect crystal, but not any shared ones behind its elements' energies and its competing phases."]}}